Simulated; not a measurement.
{"formula": "CaSnO3", "space_group": "C2/c", "property": "band gap under pressure", "method": {"name": "r²SCAN, from cells of slightly less and more volume with the shape and atoms relaxed, at 0 K", "program": "dft", "known_error": "In our tests of r²SCAN on nine mostly stiff crystals without moments, the gap's dE/d ln V was on average 1.0 eV from the measured one and its dE/dP 7 meV per GPa, though a soft crystal's error per GPa can be many times that."}, "notes": ["The slopes leave out spin–orbit coupling, which can change them.", "The remaining notes are on the crystal's structure and ground state.", "The gap in r²SCAN is typically 20 to 30% too narrow, by our tests."], "structure": {"cell": {"a": 9.719, "b": 5.644, "c": 9.68, "beta": 109.43}, "sites": [["Ca", "8f", 0.1362, 0.2247, 0.6353], ["Sn", "4c", 0.25, 0.25, 0], ["Sn", "4e", 0, 0.2599, 0.25], ["O", "8f", 0.0708, 0.2406, 0.0707], ["O", "8f", 0.1523, 0.4841, 0.8368], ["O", "8f", 0.1596, 0.0164, 0.3521]], "relaxed_in": "r²SCAN", "starting_structure": "a calculated one from the Alexandria database"}, "values": {"gap_slope_with_pressure_meV_per_GPa": 65.5, "gap_slope_with_log_volume_eV": -10.9, "least_direct_gap_slope_with_log_volume_eV": -9.73, "hydrostatic_bulk_modulus_GPa": 166}, "measured": ["Measured on CaSnO3 (Pnma): bulk modulus 167.2 GPa (powder, ultrasonic interferometry).", "Measured on CaSnO3 (Pnma): bulk modulus 163 GPa.", "Measured on CaSnO3 (Pnma): bulk modulus 162.6 GPa (single crystal, single-crystal X-ray diffraction under pressure)."], "ground_state": {"method": "r²SCAN", "program": "dft", "energy_above_hull_meV_per_atom": 30, "band_gap_eV": 3.05, "band_gap_with_spin_orbit_eV": 3.06, "magnetic_order": "none"}, "notes_on_the_results": {"notes": ["With 2% less and more volume (steps of 0.02 in ln V), and the shape and atoms relaxed, the pressure changes by +3.47 and −3.18 GPa, which is a bulk modulus of 166 GPa. Each 1% of volume changes a by 0.33%, b by 0.36% and c by 0.35%, and the angles too.", "The r²SCAN gap changes by +221 meV when squeezed and by −214 meV when stretched, so dE/d ln V is −10.89 eV and dE/dP is 65.5 meV per GPa.", "The least direct gap changes by +196 meV when squeezed and by −194 meV when stretched, so its dE/d ln V is −9.73 eV and its dE/dP is 58.6 meV per GPa.", "The remaining notes are on the crystal's structure and ground state.", "The crystal lies 30 meV per atom above another structure of this formula, a measured one (COD 9015404) in space group Pnma."]}, "run_times": {"this_property": ["r²SCAN relaxation in a fixed cell, 7 runs (20 atoms, 192 k-points): from 12 s (2 steps) to 34 s (5 steps) on 16 vCPUs (AMD EPYC), summing to 2.6 min.", "r²SCAN single point with band energies, 3 runs (20 atoms, 32 k-points, bands at 58 k-points): 10 to 11 s each on 16 vCPUs (AMD EPYC), summing to 31 s.", "Together these used 49 vCPU-minutes."]}}